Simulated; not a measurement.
{"step": "Ta(CH3)2Cl2* → Ta(CH3)Cl2* + CH3*", "face": "TaSi₂(10-12)", "about": "Part of a network of reactions for the thermal atomic layer deposition of TaSi2 on itself. The slab was cut from the crystal at rev-vdW-DF2's lattice (a = 4.800, c = 6.586 Å), and is 7.6 Å thick, with its lowest 52% of atoms held and Si outermost. In rev-vdW-DF2 it had the lowest surface energy of 24 endings of 6 low-index faces that aren't polar, each in its smallest cell, at chemical potentials midway between those of the film's equilibria with its two neighbouring solids. In rev-vdW-DF2's tests of this slab with Cl, CO and an adatom, a finer k-mesh than the energies' moved an energy of adsorption by up to 0.009 eV (0.6%), a wider cell (where the site was the same) by 0.01 eV (0.7%), and more held layers by 0.06 eV (3.8%), where the percentages are of those energies' mean size.", "method": "Plane-wave PAW DFT in our DFT code. rev-vdW-DF2 made the structures and vibrations, from starts that learned potentials proposed, and r²SCAN+rVV10, optB88-vdW and RPBE are single points on those structures. optB88-vdW is close kin to rev-vdW-DF2, so their agreement shows little, and RPBE has no dispersion, so it binds large fragments too weakly. A star marks what is adsorbed. Each fragment is alone in its cell on a clean face, where a film that grows is crowded and rough. Energies are electronic, with no zero-point energy unless they say so. The slab is Ta27Si60, with its lowest 45 atoms held, in a cell of 1.53 nm² by 25 Å, with a dipole correction. Its k-mesh is 2×2 shifted for structures and 3×3 shifted for energies, which are extrapolated from a Gaussian smearing of 0.2 eV. Each energy had a search for lower electronic states. rev-vdW-DF2's also tested for a magnet, and the other methods have spin only where it found one. Wavenumbers are with the slab held still, so by the reduced mass the stretch of a bond to one of its atoms is too low, by up to about half where that atom is much the lighter. Reactants and products are each at their lowest found, and apart, from runs that aren't among those timed here. Atoms count as bonded within 1.22 times the sum of their covalent radii plus 0.1 Å, and hollows of different stacking aren't told apart.", "search": "The learned potential PET-MAD began 18 scans and 40 guesses with the bonds half made, and refined the lowest, which it also tried at 24 other places. Another learned potential climbed from 32 copies of the lowest tops. DFT tried 4 of the lowest paths, and a lower one may exist. Moves between sites and conformers are taken to be faster than the step. One calculator jumped between all these structures, which is the likely cause of any warning on its trajectory's energy.", "known_errors": ["Against 15 barriers of small molecules on Ru, Rh, Ir and NiAl, derived from measurements (three are those of functionals that match molecular beams, one of them RPBE), the mean absolute error was 0.41 eV (46% of the mean size) in rev-vdW-DF2, 0.50 (55%) in r²SCAN+rVV10, 0.35 (39%) in optB88-vdW and 0.16 (18%) in RPBE. On average rev-vdW-DF2 put the 7 from the gas 0.56 eV (77%) too low, the 5 splittings on the surface 0.29 eV (31%) too low and the 3 recombinations 0.28 eV (22%) too high. In rev-vdW-DF2, 29 differences between them of over 0.2 eV (0.87 on average) were 58% off, and 86% had the right sign. So rev-vdW-DF2 missed our pass mark (0.2 eV and 25%, with differences under 50% off and 85% right in sign). RPBE met it. Trends between faces are barely tested. No measured case had a halogen, a precursor or a large ligand, or was on Mo or a silicide.", "In all 26 whole reactions that were checked against tabulated enthalpies (of metal halides, carbonyls and RuO₄), all four methods put the way from the gaseous precursor to the film too far uphill, by a mean 1.6 to 1.9 eV a molecule (47% to 57% of the mean size). Their spread doesn't show this error, and how it's shared among the steps is unknown.", "A random 162 steps were searched again on PET-MAD alone, about three times as hard and from another seed. In rev-vdW-DF2 its top was over 0.1 eV lower (about 14% of a typical barrier) in 24, and that much higher in 11. Only 10 of the lower ones were converged saddles that lead to the products, and those were at most 0.5 eV lower.", "As a test of the program alone, VASP made r²SCAN+rVV10 single points on the same structures for 1099 steps of smaller fragments without spin. Its barriers differed from our DFT code's by a mean 0.004 eV (0.6% of their mean size), and by at most 0.03."], "outcome": "The top is a saddle that was converged on DFT's forces, with a negative curvature along its mode. DFT relaxations from its two sides gave the structures before and after it. Those could stop at 0.05 eV/Å, so either may be a shelf and no true minimum. The saddle's mode hardly changes the reacting Ta–C distance, so it's mainly another motion, such as a turn, a slide or an approach to the slab.", "top_above_the_reactants_eV": {"rev-vdW-DF2": 0.26, "r²SCAN+rVV10": 0.36, "optB88-vdW": 0.22, "RPBE": 0.35, "range": "0.14 eV, 47% of their mean size (0.14 eV without RPBE)"}, "reaction_energy_eV": {"rev-vdW-DF2": -1.27, "r²SCAN+rVV10": -1.44, "optB88-vdW": -1.23, "RPBE": -1.3, "range": "0.21 eV, 16% of their mean size (0.21 eV without RPBE)", "signs": "agree"}, "rates": {"about": "By transition-state theory, at kT/h over the highest in free energy of the top and the two sides, with no tunnelling, diffusion or count of equivalent paths. Where two fragments meet, a constant is per site, and is to be multiplied by both coverages. The adsorbate's atoms vibrate harmonically on a rigid slab, with imaginary modes and those under 50 cm⁻¹ raised to that, which understates the entropy of what is loosely bound.", "°C": [200, 300, 400], "forward": {"rev-vdW-DF2_zero_point_change_to_the_top_eV": 0.0, "rev-vdW-DF2_prefactor_over_the_top_at_300_°C_per_s": "4.7e+12", "log10_rate_constant_per_s": {"rev-vdW-DF2": [9.8, 10.3, 10.7], "r²SCAN+rVV10": [8.8, 9.5, 10.0], "optB88-vdW": [10.3, 10.7, 11.0], "RPBE": [8.9, 9.5, 10.0], "range": [1.5, 1.2, 1.0], "range_without_RPBE": [1.5, 1.2, 1.0]}}, "backward": {"rev-vdW-DF2_zero_point_change_to_the_top_eV": 0.01, "rev-vdW-DF2_prefactor_over_the_top_at_300_°C_per_s": "5.0e+12", "log10_rate_constant_per_s": {"rev-vdW-DF2": [-3.7, -0.8, 1.2], "r²SCAN+rVV10": [-6.5, -3.2, -0.8], "optB88-vdW": [-2.9, -0.1, 1.8], "RPBE": [-5.0, -1.9, 0.3], "range": [3.6, 3.1, 2.6], "range_without_RPBE": [3.6, 3.1, 2.6]}}}, "in_rev-vdW-DF2": {"apart": {"Ta(CH3)2Cl2*": "Ta to 4 Si and 2 Ta; C to 1 Ta; Cl to 1 Ta; Cl to 1 Si", "Ta(CH3)Cl2*": "Ta to 4 Si and 2 Ta; C to 1 Ta; H to 1 Ta; Cl to 1 Ta", "CH3*": "C to 1 Si and 1 Ta; H to 1 Ta"}, "along_the_path": {"before": {"eV_against_the_top_on_the_structures_mesh": -0.05, "parting_Ta1–C6_Å": 2.73, "bonded": "Ta to 3 Si and 1 Ta; C to 1 Si; Cl to 1 Ta"}, "top": {"eV_against_the_top_on_the_structures_mesh": 0.0, "parting_Ta1–C6_Å": 2.53, "bonded": "Ta to 4 Si and 1 Ta; C to 1 Si; Cl to 1 Ta"}, "after": {"eV_against_the_top_on_the_structures_mesh": -0.75, "parting_Ta1–C6_Å": 4.02, "bonded": "Ta to 3 Si and 2 Ta; C to 1 Si and 1 Ta; H to 1 Ta; Cl to 1 Ta"}}, "at_the_top": {"bonds_to_the_slab_Å": {"Ta1–Si(s)": [2.55, 2.79, 3.16, 3.19], "Ta1–Ta(s)": [2.81], "C6–Si(s)": [1.98], "Cl10–Ta(s)": [2.68]}, "own_bonds_Å": {"Ta1–C2": 2.25, "Ta1–C6": 2.53, "Ta1–H7": 2.13, "Ta1–Cl10": 2.58, "Ta1–Cl11": 2.36}, "bader_charge_e": -0.64, "bader_charges_e": {"Ta1": 1.57, "C2": -0.4, "C6": -0.72, "Cl10": -0.63, "Cl11": -0.56}, "work_function_eV": {"clean": 4.94, "with_it": 4.93}, "d_band_centre_of_the_bonded_atoms_when_clean_eV": 0.59, "largest_move_of_a_slab_atom_Å": 0.21, "wavenumbers_cm-1": "23 66 73 90 105 110 153 165 192 206 213 228 249 318 338 455 462 647 683 699 742 1180 1278 1299 1378 1399 1411 2705 2892 2934 2975 3016 3021", "structure_Å": "Ta1 0.00 0.00 1.17; C2 -1.70 -0.52 2.54; H3 -2.23 -1.46 2.30; H4 -1.21 -0.66 3.52; H5 -2.45 0.27 2.68; C6 0.36 -2.48 1.53; H7 0.31 -1.74 2.37; H8 1.30 -3.01 1.76; H9 -0.50 -3.14 1.67; Cl10 2.56 -0.29 1.33; Cl11 0.41 1.80 2.64; Ta(s) 0.01 0.02 -1.64; Si(s) -2.33 -1.13 -0.64; Si(s) 0.87 2.46 -0.67; Si(s) 0.64 -2.20 -0.41; Si(s) -1.86 1.33 0.06; Ta(s) 3.09 -1.14 -1.16"}}, "doubts": ["Some of these results are doubtful; see the notes after them."], "notes_on_the_results": {"doubts": ["Ta(CH3)2Cl2* moves an atom of the slab by 0.94 Å, so it doesn't simply lie on the face as that was cut.", "Ta(CH3)Cl2* moves distant atoms of the slab by up to 0.91 Å, so its energy may include a change of the face itself.", "On a rigid slab the saddle has no imaginary mode, so its lowest one is left out of the rates."]}, "run_times": ["a search for a fragment's poses with the learned potential PET-MAD (98 atoms): 741 s on 16 vCPUs (AMD EPYC).", "a search for a step's saddles with the learned potential PET-MAD (98 atoms): 821 s on 16 vCPUs (AMD EPYC).", "rev-vdW-DF2 search for a saddle and its ends in our DFT code, with the learned potential PET-MAD choosing the steps, 2 runs (98 atoms): 749 to 3,882 s each on 16 vCPUs (AMD EPYC).", "rev-vdW-DF2 relaxation of a slab in our DFT code (87 atoms): 36 s on 16 vCPUs (AMD EPYC).", "rev-vdW-DF2 single point on a slab in our DFT code, with a search for lower electronic states, 3 runs (87 to 98 atoms): 24 to 414 s each on 16 vCPUs (AMD EPYC).", "r²SCAN+rVV10 single point on a slab in our DFT code, with a search for lower electronic states, 2 runs (87 to 98 atoms): 135 to 203 s each on 16 vCPUs (AMD EPYC).", "optB88-vdW single point on a slab in our DFT code, with a search for lower electronic states, 2 runs (87 to 98 atoms): 43 to 91 s each on 16 vCPUs (AMD EPYC).", "RPBE single point on a slab in our DFT code, with a search for lower electronic states, 2 runs (87 to 98 atoms): 48 to 178 s each on 16 vCPUs (AMD EPYC, Intel Xeon).", "searches for saddles and their ends with a learned potential, and not DFT (98 atoms): 10 s on one shared H100.", "rev-vdW-DF2 force constants of an adsorbate by finite differences in our DFT code, 2 runs (98 atoms): 731 to 2,003 s each on 16 vCPUs (AMD EPYC, Intel Xeon)."]}